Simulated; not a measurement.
{"formula": "Nb2Mo4Ge3C3", "space_group": "C2/c", "property": "plasma frequency and Fermi velocity", "method": {"name": "r²SCAN", "program": "The DFT code and BoltzTraP2 26.3.1", "known_error": "In our tests on 28 metals, its plasma frequencies missed the measured ones by 13% in the median and were mostly too high, most of all in the magnets Fe and FeSn, at 1.7 and 2.6 times the measured."}, "notes": ["BoltzTraP2 interpolated the bands from 11201 irreducible k-points. The sums over the Fermi surface are at 300 K, without spin–orbit coupling. The plasma frequency is Drude's, unscreened. All electrons are taken to have one mean free path λ, which isn't calculated. Correlations that make electrons heavier are left out."], "structure": {"cell": {"a": 9.531, "b": 5.513, "c": 12.815, "beta": 104.39}, "sites": [["Nb", "8f", 0.0521, 0.0844, 0.9017], ["Mo", "8f", 0.1129, 0.4202, 0.0876], ["Mo", "8f", 0.2193, 0.415, 0.4127], ["Ge", "4e", 0, 0.5618, 0.25], ["Ge", "8f", 0.1773, 0.0945, 0.2492], ["C", "4c", 0.25, 0.25, 0], ["C", "8f", 0.0809, 0.2438, 0.5]], "relaxed_in": "r²SCAN", "starting_structure": "a calculated one from the Open Quantum Materials Database"}, "values": {"plasma_frequency_eV": 3.92, "rms_fermi_velocity_1e5_m_per_s": 3.73, "resistivity_times_mean_free_path_1e-16_ohm_m2": 12.9, "lowest_plasma_frequency_eV": 3.07, "highest_plasma_frequency_eV": 4.38, "resistivity_times_mean_free_path_along_best_axis_1e-16_ohm_m2": 10.2, "resistivity_times_mean_free_path_along_worst_axis_1e-16_ohm_m2": 22.9}, "ground_state": {"method": "r²SCAN", "program": "dft", "energy_above_hull_meV_per_atom": 64, "magnetic_order": "none"}, "notes_on_the_results": {"notes": ["The plasma frequency is 4.38 eV along a, 4.20 along b and 3.07 normal to the ab plane, with a root mean square of 3.92. On their own k-mesh, these sums have 0.57 states per eV and atom at the Fermi level.", "The resistivity times λ is 10.2 × 10⁻¹⁶ Ω m² along a, 10.9 along b and 22.9 normal to the ab plane, with a harmonic mean of 12.9."]}, "run_times": {"this_property": ["r²SCAN single point with band energies, 27 runs (24 atoms, 144 k-points): from 34 s (bands at 72 k-points) to 3.2 min (bands at 934 k-points) on 16 vCPUs, summing to 54 min.", "BoltzTraP2, band interpolation and Boltzmann transport, 4 runs (24 atoms, 12 bands): from 3 s (72 irreducible k-points) to 9 s (1,357 irreducible k-points) on 4 vCPUs (Intel Xeon), summing to 19 s.", "BoltzTraP2, band interpolation and Boltzmann transport, 2 runs (24 atoms, 12 bands): 34 s (3,984 irreducible k-points) and 5.7 min (11,201 irreducible k-points) on 32 vCPUs.", "Together these used 18 vCPU-hours."]}}